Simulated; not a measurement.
{"formula": "Na3Ce2CdS6", "space_group": "C2/m", "property": "magnetic ground state among collinear orders", "method": {"name": "r²SCAN", "program": "dft", "known_error": "On compounds of Ce, Yb and the actinides in our tests, it told rightly whether a magnet has a net moment or is an antiferromagnet in 29 of 41, and gave moments to 30 of 43 that have no magnetic order. Its competing phases and elements may have used any of our builds. Put on one zero, their energies agreed within 0.13 meV per atom in nine of ten, but about one magnetic run in fifty ended in another state."}, "notes": ["The moments are spins alone, and a site's is that within a sphere whose radius is about 0.4 of its atom's shortest bond.", "r²SCAN leaves the 4f electron of trivalent Ce at the Fermi level, which can make an insulator a metal. A partly filled 4f shell has several states in r²SCAN, and a calculation can end in one that is up to 0.1 eV per atom above the lowest.", "r²SCAN can give a metal moments that are too large, or that the real one lacks, and can choose the wrong order.", "The moment on Ce is the spin alone, without the orbital moment, which opposes the spin and is usually larger."], "caution": "Some of these results are doubtful; see the notes after them.", "values": {"magnetic_order": "antiferromagnetic", "kind_of_order_is_decided_in_this_method": false, "net_moment_μB_per_formula_unit": 0.0, "site_moments_μB": {"Ce": [0.56, -0.56]}, "list_of_orders": [{"order": "the ground state's order (spins opposed in 1/3 of the Ce–Ce pairs at 4.02 Å and 1/4 at 7.03 Å)", "energy_meV_per_magnetic_atom": -70}, {"order": "spins opposed in 1/3 of the Ce–Ce pairs at 4.02 Å and 3/4 at 7.03 Å", "energy_meV_per_magnetic_atom": -70}, {"order": "spins opposed in 2/3 of the Ce–Ce pairs at 4.02 Å and 1/4 at 7.03 Å", "energy_meV_per_magnetic_atom": -68}, {"order": "spins opposed in 2/3 of the Ce–Ce pairs at 4.02 Å and 3/4 at 7.03 Å", "energy_meV_per_magnetic_atom": -68}, {"order": "spins opposed in all of the Ce–Ce pairs at 4.02 Å and half at 7.03 Å", "energy_meV_per_magnetic_atom": -66}, {"order": "parallel spins", "energy_meV_per_magnetic_atom": 0}]}, "structure": {"cell": {"a": 6.978, "b": 12.056, "c": 7.03, "beta": 109.27}, "sites": [["Na", "2a", 0, 0, 0], ["Na", "4g", 0, 0.3367, 0], ["Ce", "4h", 0, 0.1672, 0.5], ["Cd", "2d", 0, 0.5, 0.5], ["S", "4i", 0.2431, 0, 0.7316], ["S", "8j", 0.2441, 0.3329, 0.7316]], "relaxed_in": "r²SCAN", "starting_structure": "a calculated one from the Alexandria database"}, "ground_state": {"method": "r²SCAN", "program": "dft", "energy_above_hull_meV_per_atom": 12}, "notes_on_the_results": {"notes": ["By their coarse meshes of k-points, the list's energies can be several meV off.", "The magnetic order is undecided, since the states that were compared may fill their orbitals differently. The values are for the one that ends lowest. Spins are opposed in 1/3 of the Ce–Ce pairs at 4.02 Å. The spins form (110) layers 1.9 to 3.8 Å apart, two up and two down.", "This is the lowest state found from 13 collinear starts. The list's distances and energies, per Ce, are from rougher runs with fewer k-points, on the structure relaxed from parallel spins. With the full k-points, and relaxed only where that promised a gain, this state lies 70 meV per Ce below parallel spins. Relaxing this order promised next to no gain, so its structure is the one to which the parallel start relaxed. The list leaves out further states, from −68 up.", "In our runs on such 4f spins, the parallel order and the best opposed one mostly lie within a few meV, so a difference this large probably comes from another filling of the 4f orbitals. So the order is in doubt.", "The ground state's Fermi level lies less than 0.1 eV above a gap of about 1.2 eV, with 2 electrons between them for every 24 atoms, and less than 0.1 eV below a gap of about 0.6 eV, with 2 holes between them for every 24 atoms."]}}